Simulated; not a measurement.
{"formula": "BaSn2Bi", "space_group": "Cmcm", "property": "plasma frequency and Fermi velocity", "method": {"name": "r²SCAN+rVV10", "program": "The DFT code and BoltzTraP2 26.3.1", "known_error": "In our tests on 28 metals, its plasma frequencies missed the measured ones by 13% in the median and were mostly too high, most of all in the magnets Fe and FeSn, at 1.7 and 2.6 times the measured."}, "notes": ["BoltzTraP2 interpolated the bands from 345 irreducible k-points. The sums over the Fermi surface are at 300 K, without spin–orbit coupling. The plasma frequency is Drude's, unscreened. All electrons are taken to have one mean free path λ, which isn't calculated. Correlations that make electrons heavier are left out."], "structure": {"cell": {"a": 5.425, "b": 13.043, "c": 7.77}, "sites": [["Ba", "4c", 0, 0.1283, 0.25], ["Sn", "8f", 0, 0.3956, 0.0593], ["Bi", "4c", 0, 0.8453, 0.25]], "relaxed_in": "r²SCAN+rVV10", "starting_structure": "a calculated one from the Alexandria database"}, "values": {"plasma_frequency_eV": 3.47, "rms_fermi_velocity_1e5_m_per_s": 7.07, "resistivity_times_mean_free_path_1e-16_ohm_m2": 30.5, "lowest_plasma_frequency_eV": 2.37, "highest_plasma_frequency_eV": 4.66, "resistivity_times_mean_free_path_along_best_axis_1e-16_ohm_m2": 18.3, "resistivity_times_mean_free_path_along_worst_axis_1e-16_ohm_m2": 50.5}, "ground_state": {"method": "r²SCAN+rVV10", "program": "dft", "energy_above_hull_meV_per_atom": 62, "magnetic_order": "none"}, "notes_on_the_results": {"notes": ["The plasma frequency is 4.66 eV along a, 2.98 along b and 2.37 along c, with a root mean square of 3.47. On their own k-mesh, these sums have 0.32 states per eV and atom at the Fermi level.", "The resistivity times λ is 18.3 × 10⁻¹⁶ Ω m² along a, 41.9 along b and 50.5 along c, with a harmonic mean of 30.5.", "The remaining notes are on the crystal's structure and ground state.", "Another structure of this formula, one from the Materials Project in space group Cm, lies 28 meV per atom below the crystal."]}, "run_times": {"this_property": ["r²SCAN+rVV10 single point with band energies, 5 runs (8 atoms, 162 k-points): from 10 s (bands at 345 k-points) to 27 s (bands at 144 k-points) on 16 vCPUs, summing to 75 s.", "BoltzTraP2, band interpolation and Boltzmann transport, 3 runs (8 atoms, 6 bands): from 5 s (60 irreducible k-points) to 8 s (345 irreducible k-points) on 4 vCPUs (Intel Xeon), summing to 18 s.", "Together these used 21 vCPU-minutes."]}}